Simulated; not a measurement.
{"formula": "C12H9BrN2", "space_group": "P-1", "property": "spin–orbit splittings at the band edges", "method": {"name": "r²SCAN with spin–orbit coupling", "program": "dft", "known_error": "In our tests on 11 semiconductors with no atom heavier than tellurium, r²SCAN's split-off energies were typically 5% under the measured ones (in Carrier and Wei, arXiv:cond-mat/0403409), while its gaps are usually too narrow, and its spin splittings have had only one test against measurement (Sakano et al., arXiv:1205.3005)."}, "notes": ["The bands, and so the gap, were made self-consistent with spin–orbit coupling, with no atom moved.", "The crystal has an inversion, which with time reversal keeps every level twofold, so no band's spins are split.", "Coordinates of k are in the reciprocal axes of the conventional cell."], "caution": "The crystal's structure or ground state is in some doubt; see the notes after the results.", "values": {"r²SCAN_gap_without_the_coupling_eV": 1.41, "r²SCAN_gap_with_the_coupling_eV": 1.33, "valence_top_at": "near k = (0.33, 0.17, 0.5)", "conduction_bottom_at": "zone-boundary point k = (0, 0.5, 0)", "valence_spin_splitting_meV": 0, "valence_spin_splitting_coefficient_α_eV_Å": 0, "conduction_spin_splitting_meV": 0, "conduction_spin_splitting_coefficient_α_eV_Å": 0}, "structure": {"cell": {"a": 5.605, "b": 7.591, "c": 12.115, "alpha": 74.08, "beta": 85.83, "gamma": 87.04}, "sites": [["C", "2i", 0.011, 0.2587, 0.2077], ["C", "2i", 0.0449, 0.7721, 0.9791], ["C", "2i", 0.0684, 0.2809, 0.3942], ["C", "2i", 0.0887, 0.2917, 0.0911], ["C", "2i", 0.0924, 0.7874, 0.3759], ["C", "2i", 0.13, 0.2961, 0.5844], ["C", "2i", 0.1532, 0.8093, 0.5667], ["C", "2i", 0.2096, 0.3314, 0.4712], ["C", "2i", 0.2054, 0.8373, 0.7474], ["C", "2i", 0.2306, 0.8404, 0.4489], ["C", "2i", 0.255, 0.8713, 0.9362], ["C", "2i", 0.3344, 0.9032, 0.8235], ["H", "2i", 0.0131, 0.2539, 0.9307], ["H", "2i", 0.1532, 0.8073, 0.2863], ["H", "2i", 0.2375, 0.3326, 0.6456], ["H", "2i", 0.2505, 0.3662, 0.0583], ["H", "2i", 0.2882, 0.3943, 0.2497], ["H", "2i", 0.3526, 0.9197, 0.9953], ["H", "2i", 0.3769, 0.3979, 0.4386], ["H", "2i", 0.3984, 0.9088, 0.4206], ["H", "2i", 0.4926, 0.9811, 0.7893], ["N", "2i", 0.1372, 0.3134, 0.2818], ["N", "2i", 0.2845, 0.8658, 0.6376], ["Br", "2i", 0.4575, 0.3987, 0.8152]], "relaxed_in": "r²SCAN+rVV10", "starting_structure": "a measured one from the Crystallography Open Database"}, "ground_state": {"method": "r²SCAN+rVV10", "program": "dft", "energy_above_hull_meV_per_atom": 219, "magnetic_order": "none"}, "notes_on_the_results": {"notes": ["Without the coupling, neither edge is a threefold level that lies clear of the other bands, so no split-off energy is given.", "The remaining notes are on the crystal's structure and ground state.", "Its volume ends 5% smaller than in the measured structure from which it began. The calculation leaves out thermal and zero-point expansion.", "In our tests on crystals of molecules, so narrow a gap in r²SCAN+rVV10 was typically 25 to 40% narrower than HSE06's, which may itself be too narrow."]}, "run_times": {"this_property": ["r²SCAN single point, 2 runs (48 atoms): 7 s (24 k-points) and 17 s (96 k-points) on 16 vCPUs (AMD EPYC).", "r²SCAN single point with band energies, 3 runs (48 atoms, 24 k-points): from 9 s (bands at 15 k-points) to 18 s (bands at 109 k-points) on 16 vCPUs (AMD EPYC), summing to 42 s.", "r²SCAN+SOC single point with band energies (48 atoms, 24 k-points, with a search for the band edges over many further k-points): 42 s on 16 vCPUs (Intel Xeon).", "Together these used 29 vCPU-minutes."]}}